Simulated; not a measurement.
{"formula": "Rh2NiSb", "space_group": "P4/mmm", "property": "relaxed structure and formation energy", "method": {"name": "r²SCAN", "program": "dft", "known_error": "On magnetic metals in our tests, it missed measured formation enthalpies by 0.08 eV per atom and volumes by 2% on average. Its competing phases and elements may have used any of our builds. Put on one zero, their energies agreed within 0.13 meV per atom in nine of ten, but about one magnetic run in fifty ended in another state."}, "notes": ["A learned potential took the relaxation's first steps, and DFT finished it. No distortion of lower symmetry was looked for, except any that an order of spins or orbitals brings, so the crystal may be unstable against one.", "The values with spin–orbit coupling rest on a further run, with no atom moved and the spins started along c. All the others leave it out.", "The hull is built from a list of measured and predicted phases of these elements, in the same method. Most of those were relaxed by a learned potential and then loosely by DFT, which in a few left the potential's cell as it was.", "In our tests the cohesive energies of 22 transition metals missed by 0.4 eV per atom on average, and a compound carries its elements' errors in proportion.", "The states at the Fermi level are averaged over about 0.1 eV.", "The formation energy is relative to fcc Rh, ferromagnetic fcc Ni and rhombohedral Sb.", "r²SCAN can give a metal moments that are too large, or that the real one lacks, and can choose the wrong order."], "structure": {"cell": {"a": 3.938, "c": 3.724}, "sites": [["Rh", "2e", 0, 0.5, 0.5], ["Ni", "1a", 0, 0, 0], ["Sb", "1c", 0.5, 0.5, 0]], "relaxed_in": "r²SCAN", "before_relaxation": {"source": "a calculated one from the Alexandria database", "space_group": "P4/mmm", "cell": {"a": 3.972, "c": 3.763}, "sites": [["Rh", "2e", 0, 0.5, 0.5], ["Ni", "1a", 0, 0, 0], ["Sb", "1c", 0.5, 0.5, 0]]}}, "values": {"formation_energy_eV_per_atom": -0.228, "energy_above_hull_meV_per_atom": 54, "cohesive_energy_eV_per_atom": 4.75, "band_gap_eV": 0.0, "states_at_fermi_level_per_eV_per_atom": 0.32, "unenhanced_sommerfeld_coefficient_mJ_per_K2_per_mol_of_atoms": 0.75, "density_g_per_cm3": 11.11, "volume_Å3_per_atom": 14.44, "magnetic_order": "ferromagnetic", "kind_of_order_is_decided_in_this_method": true, "net_moment_μB_per_formula_unit": 0.9, "formation_energy_with_spin_orbit_eV_per_atom": -0.222, "band_gap_with_spin_orbit_eV": 0.0, "states_at_fermi_level_with_spin_orbit_per_eV_per_atom": 0.33, "dimensions_of_bonding": 3, "is_polar": false, "nearest_neighbours_Å": {"Rh–Ni": 2.71, "Rh–Sb": 2.71}, "neighbours": {"Rh": "4 Ni at 2.71 Å, 4 Sb at 2.71 Å and 4 Rh at 2.78 Å [cuboctahedron]", "Ni": "8 Rh at 2.71 Å and 4 Sb at 2.78 Å [cuboctahedron]", "Sb": "8 Rh at 2.71 Å and 4 Ni at 2.78 Å [cuboctahedron]"}, "shortest_distances_of_other_pairs_Å": {"Ni–Ni": 3.72, "Sb–Sb": 3.72}, "lowest_mixture_of_other_formulas": [{"formula": "Rh3Sb2", "space_group": "Cmcm", "share_of_atoms": 0.625, "formation_energy_eV_per_atom": -0.449, "structure_is_from": "our own calculations"}, {"formula": "Ni4Rh", "space_group": "I4/m", "share_of_atoms": 0.312, "formation_energy_eV_per_atom": -0.002, "structure_is_from": "Alexandria"}, {"formula": "Rh", "share_of_atoms": 0.062}], "energy_above_that_mixture_meV_per_atom": 54}, "notes_on_the_results": {"notes": ["Another structure of this formula, one from Alexandria in space group I4/mmm, lies 31 meV per atom below the crystal. That structure has a formation energy of −0.258 eV per atom and 14.4 Å³ per atom, and is listed with 4 atoms in its primitive cell. On its own mesh of k-points, that structure's gap is zero in r²SCAN (a full calculation may find another magnetic order, and a gap that differs by about 1 eV)."]}, "run_times": {"relaxation_and_ground_state": ["The learned potential PET-OMat, first guess at the structure, which DFT may not use (4 atoms): 9 s on 4 vCPUs (Intel Xeon).", "r²SCAN single point, 11 runs: from 5 s (4 atoms, 150 k-points, spin-polarised) to 62 s (16 atoms, 196 k-points, spin-polarised, light settings) on 4 vCPUs (Intel Xeon), summing to 4.1 min.", "r²SCAN single point (16 atoms, 864 k-points, spin-polarised): 43 s on 16 vCPUs (Intel Xeon).", "r²SCAN relaxation (4 atoms, 640 k-points, spin-polarised, 4 steps): 19 s on 4 vCPUs (Intel Xeon).", "r²SCAN relaxation, 3 runs (spin-polarised, 4 steps): from 9 s (8 atoms, 810 k-points) to 78 s (16 atoms, 864 k-points) on 16 vCPUs, summing to 1.9 min.", "r²SCAN single point (8 atoms, 384 k-points, spin-polarised, light settings): 93 s on 4 vCPUs (Intel Xeon).", "r²SCAN single point with band energies (4 atoms, 3,456 k-points, bands at 333 k-points, spin-polarised): 9 s on 16 vCPUs (AMD EPYC).", "r²SCAN single point with density of states (4 atoms, 2,662 k-points, spin-polarised): 22 s on 4 vCPUs (Intel Xeon).", "r²SCAN+SOC single point with density of states (4 atoms, 2,662 k-points): 27 s on 16 vCPUs (Intel Xeon).", "Together these used 77 vCPU-minutes."]}}